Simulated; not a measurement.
{"formula": "MgZnW2N4", "space_group": "P-3m1", "property": "relaxed structure and formation energy", "method": {"name": "r²SCAN", "program": "our DFT code", "known_error": "On compounds other than oxides and halides in our tests, it missed measured formation enthalpies by 0.06 eV per atom and volumes by 1.6% on average. Its competing phases and elements may have used any of our builds. Put on one zero, their energies agreed within 0.13 meV per atom in nine of ten, but about one magnetic run in fifty ended in another state."}, "notes": ["A learned potential took the relaxation's first steps, and DFT finished it. No distortion of lower symmetry was looked for, except any that an order of spins or orbitals brings, so the crystal may be unstable against one.", "The values with spin–orbit coupling rest on a further run, with no atom moved. All the others leave it out. In our tests on six compounds, our DFT code and VASP differed by 0.01 eV per atom on average in the coupling's effect on the formation energy.", "The hull is built from a list of measured and predicted phases of these elements, in the same method. Most of those were relaxed by a learned potential and then loosely by DFT, which in a few left the potential's cell as it was.", "In our tests the cohesive energies of 22 transition metals missed by 0.4 eV per atom on average, and a compound carries its elements' errors in proportion.", "A label such as N1 counts that element's sites, in the structure's order.", "The formation energy is relative to hcp Mg, hcp Zn, bcc W and N₂ molecules.", "Our list of phases has no other structure of this formula, so none was compared."], "values": {"formation_energy_eV_per_atom": -0.696, "energy_above_hull_meV_per_atom": 66, "cohesive_energy_eV_per_atom": 5.48, "band_gap_eV": 0.95, "gap_is_direct": false, "least_direct_gap_eV": 2.04, "density_g_per_cm3": 10.75, "volume_Å3_per_atom": 9.91, "magnetic_order": "none", "formation_energy_with_spin_orbit_eV_per_atom": -0.678, "band_gap_with_spin_orbit_eV": 0.93, "least_direct_gap_with_spin_orbit_eV": 2.0, "dimensions_of_bonding": 3, "is_polar": false, "nearest_neighbours_Å": {"W–N": 2.12, "Mg–N": 2.19, "Zn–N": 2.2}, "neighbours": {"Mg": "6 N at 2.19 Å [MgN₆ octahedron, angles 83 to 97°]", "Zn": "6 N at 2.20 Å and 2 W at 2.72 Å [ZnN₆ octahedron, angles 83 to 97°]", "W": "6 N (3 at 2.12 and 3 at 2.13 Å), 1 Zn at 2.72 Å, 1 Mg at 2.72 Å and 6 W at 2.90 Å [WN₆ trigonal prism]", "N1": "3 W at 2.13 Å and 3 Mg at 2.19 Å", "N2": "3 W at 2.12 Å and 3 Zn at 2.20 Å"}, "shortest_distances_of_other_pairs_Å": {"Mg–Mg": 2.9, "Zn–Zn": 2.9}, "lowest_mixture_of_other_formulas": [{"formula": "MgWN2", "space_group": "P6_3/mmc", "share_of_atoms": 0.5, "formation_energy_eV_per_atom": -1.075, "structure_is_by_analogy": true}, {"formula": "W2N3", "space_group": "Cm", "share_of_atoms": 0.25, "formation_energy_eV_per_atom": -0.562, "structure_is_from": "the Materials Project"}, {"formula": "Zn3WN4", "space_group": "Pmn2_1", "share_of_atoms": 0.2, "formation_energy_eV_per_atom": -0.42, "structure_is_from": "the Materials Project"}, {"formula": "Zn", "share_of_atoms": 0.05}], "energy_above_that_mixture_meV_per_atom": 66}, "structure": {"cell": {"a": 2.901, "c": 10.878}, "sites": [["Mg", "1a", 0, 0, 0], ["Zn", "1b", 0, 0, 0.5], ["W", "2c", 0, 0, 0.2502], ["N", "2d", "1/3", "2/3", 0.1293], ["N", "2d", "1/3", "2/3", 0.3696]], "relaxed_in": "r²SCAN", "before_relaxation": {"source": "a calculated one from the Open Quantum Materials Database", "space_group": "P-3m1", "cell": {"a": 2.908, "c": 10.911}, "sites": [["Mg", "1a", 0, 0, 0], ["Zn", "1b", 0, 0, 0.5], ["W", "2c", 0, 0, 0.25], ["N", "2d", "1/3", "2/3", 0.1287], ["N", "2d", "1/3", "2/3", 0.3695]]}}, "notes_on_the_results": {"notes": ["Through its 6 N, Mg shares faces with 2 W, edges with 6 Mg, and corners with 12 W. Through its 6 N, Zn shares faces with 2 W, edges with 6 Zn, and corners with 12 W. Through its 6 N, W shares faces with 1 Mg and 1 Zn, edges with 6 W, and corners with 6 Mg and 6 Zn.", "No moments survive from a start with parallel spins.", "The band gap is indirect, from Γ to a point near k = (0.14, 0.14, 0). The least direct gap lies at a point near k = (0.11, 0, 0). Here k is in the reciprocal axes of the conventional cell.", "At its size, the gap in r²SCAN is typically 20 to 40% too narrow, by our tests, and can be under half the real one."]}, "run_times": {"relaxation_and_ground_state": ["The learned potential PET-MAD, first guess at the structure, which DFT may not use (8 atoms): 13 s on 4 vCPUs (AMD EPYC).", "Our DFT code, r²SCAN single point, 3 runs (8 atoms): from 5 s (225 k-points) to 9 s (676 k-points) on 4 vCPUs (AMD EPYC), summing to 20 s.", "Our DFT code, r²SCAN relaxation (8 atoms, 300 k-points, 6 steps): 12 s on 4 vCPUs (AMD EPYC).", "Our DFT code, r²SCAN single point with band energies, 3 runs (8 atoms, 324 k-points): from 7 s (bands at 21 k-points) to 12 s (bands at 184 k-points) on 4 vCPUs (AMD EPYC), summing to 27 s.", "Our DFT code, r²SCAN+SOC single point with band energies (8 atoms, 225 k-points, bands at 12 k-points): 12 s on 4 vCPUs (AMD EPYC).", "Together these used 5.6 vCPU-minutes."]}}